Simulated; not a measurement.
{"step": "C2H5* → C2H4* + H*", "face": "C54-TiSi₂(111)", "about": "Part of a network of reactions for the thermal atomic layer deposition of TiSi2 on itself. The slab was cut from the crystal at rev-vdW-DF2's lattice (a = 4.805, b = 8.267, c = 8.541 Å), and is 6.9 Å thick, with its lowest 42% of atoms held and Si outermost. In rev-vdW-DF2 it had the lowest surface energy of 26 endings of 9 low-index faces that aren't polar, each in its smallest cell, at chemical potentials midway between those of the film's equilibria with its two neighbouring solids. In rev-vdW-DF2's tests of this slab with Cl, CO and an adatom, a finer k-mesh than the energies' moved an energy of adsorption by up to 0.01 eV (1.1%), a wider cell (where the site was the same) by 0.006 eV (0.5%), and more held layers by 0.04 eV (3.5%), where the percentages are of those energies' mean size. The film is taken to be this form of the crystal, though it may grow in another, or be amorphous.", "method": "Plane-wave PAW DFT in our DFT code. rev-vdW-DF2 made the structures and vibrations, from starts that learned potentials proposed, and r²SCAN+rVV10, optB88-vdW and RPBE are single points on those structures. optB88-vdW is close kin to rev-vdW-DF2, so their agreement shows little, and RPBE has no dispersion, so it binds large fragments too weakly. A star marks what is adsorbed. Each fragment is alone in its cell on a clean face, where a film that grows is crowded and rough. Energies are electronic, with no zero-point energy unless they say so. The slab is Ti24Si48, with its lowest 30 atoms held, in a cell of 1.36 nm² by 25 Å, with a dipole correction. Its k-mesh is 2×2 shifted for structures and 3×3 for energies, which are extrapolated from a Gaussian smearing of 0.2 eV. Each energy had a search for lower electronic states. rev-vdW-DF2's also tested for a magnet, and the other methods have spin only where it found one. Wavenumbers are with the slab held still, so by the reduced mass the stretch of a bond to one of its atoms is too low, by up to about half where that atom is much the lighter. Reactants and products are each at their lowest found, and apart, from runs that aren't among those timed here. Atoms count as bonded within 1.22 times the sum of their covalent radii plus 0.1 Å, and hollows of different stacking aren't told apart.", "search": "The learned potential PET-MAD began 18 scans and 40 guesses with the bonds half made, and refined the lowest, which it also tried at 24 other places. Another learned potential climbed from 32 copies of the lowest tops. DFT tried 4 of the lowest paths, and a lower one may exist. Moves between sites and conformers are taken to be faster than the step. One calculator jumped between all these structures, which is the likely cause of any warning on its trajectory's energy.", "known_errors": ["Against 15 barriers of small molecules on Ru, Rh, Ir and NiAl, derived from measurements (three are those of functionals that match molecular beams, one of them RPBE), the mean absolute error was 0.41 eV (46% of the mean size) in rev-vdW-DF2, 0.50 (55%) in r²SCAN+rVV10, 0.35 (39%) in optB88-vdW and 0.16 (18%) in RPBE. On average rev-vdW-DF2 put the 7 from the gas 0.56 eV (77%) too low, the 5 splittings on the surface 0.29 eV (31%) too low and the 3 recombinations 0.28 eV (22%) too high. In rev-vdW-DF2, 29 differences between them of over 0.2 eV (0.87 on average) were 58% off, and 86% had the right sign. So rev-vdW-DF2 missed our pass mark (0.2 eV and 25%, with differences under 50% off and 85% right in sign). RPBE met it. Trends between faces are barely tested. No measured case had a halogen, a precursor or a large ligand, or was on Mo or a silicide.", "A random 162 steps were searched again on PET-MAD alone, about three times as hard and from another seed. In rev-vdW-DF2 its top was over 0.1 eV lower (about 14% of a typical barrier) in 24, and that much higher in 11. Only 10 of the lower ones were converged saddles that lead to the products, and those were at most 0.5 eV lower.", "As a test of the program alone, VASP made r²SCAN+rVV10 single points on the same structures for 1099 steps of smaller fragments without spin. Its barriers differed from our DFT code's by a mean 0.004 eV (0.6% of their mean size), and by at most 0.03."], "outcome": "The top is a saddle that was converged on DFT's forces, with a negative curvature along its mode. DFT relaxations from its two sides gave the structures before and after it. Those could stop at 0.05 eV/Å, so either may be a shelf and no true minimum.", "top_above_the_reactants_eV": {"rev-vdW-DF2": 1.36, "r²SCAN+rVV10": 1.46, "optB88-vdW": 1.39, "RPBE": 1.46, "range": "0.10 eV, 7% of their mean size (0.10 eV without RPBE)"}, "reaction_energy_eV": {"rev-vdW-DF2": 0.37, "r²SCAN+rVV10": 0.37, "optB88-vdW": 0.43, "RPBE": 0.64, "range": "0.27 eV, 60% of their mean size (0.06 eV without RPBE)", "signs": "agree"}, "rates": {"about": "By transition-state theory, at kT/h over the highest in free energy of the top and the two sides, with no tunnelling, diffusion or count of equivalent paths. Where two fragments meet, a constant is per site, and is to be multiplied by both coverages. The adsorbate's atoms vibrate harmonically on a rigid slab, with imaginary modes and those under 50 cm⁻¹ raised to that, which understates the entropy of what is loosely bound.", "°C": [200, 300, 400], "forward": {"rev-vdW-DF2_zero_point_change_to_the_top_eV": -0.15, "rev-vdW-DF2_prefactor_over_the_top_at_300_°C_per_s": "1.2e+12", "log10_rate_constant_per_s": {"rev-vdW-DF2": [-0.8, 1.4, 3.0], "r²SCAN+rVV10": [-1.9, 0.6, 2.3], "optB88-vdW": [-1.2, 1.2, 2.8], "RPBE": [-1.9, 0.6, 2.3], "range": [1.1, 0.8, 0.7], "range_without_RPBE": [1.1, 0.8, 0.7]}}, "backward": {"rev-vdW-DF2_zero_point_change_to_the_top_eV": -0.02, "rev-vdW-DF2_prefactor_over_the_top_at_300_°C_per_s": "1.0e+13", "log10_rate_constant_per_s": {"rev-vdW-DF2": [2.7, 4.5, 5.8], "r²SCAN+rVV10": [1.6, 3.6, 5.1], "optB88-vdW": [2.9, 4.7, 6.0], "RPBE": [4.5, 6.0, 7.1], "range": [2.9, 2.4, 2.0], "range_without_RPBE": [1.3, 1.1, 0.9]}}}, "in_rev-vdW-DF2": {"apart": {"C2H5*": "C to 1 Si", "C2H4*": "C to 1 Si and 1 Ti (×2)", "H*": "H to 1 Si and 1 Ti"}, "along_the_path": {"before": {"eV_against_the_top_on_the_structures_mesh": -1.28, "parting_C4–H7_Å": 1.1, "bonded": "C to 1 Si"}, "top": {"eV_against_the_top_on_the_structures_mesh": 0.0, "parting_C4–H7_Å": 1.83, "bonded": "C to 1 Si; C to 1 Ti; H to 1 Si and 1 Ti"}, "after": {"eV_against_the_top_on_the_structures_mesh": -0.43, "parting_C4–H7_Å": 2.61, "bonded": "C to 1 Si; C to 1 Si and 1 Ti; H to 1 Si and 1 Ti"}}, "at_the_top": {"bonds_to_the_slab_Å": {"C1–Si(s)": [1.89], "C4–Ti(s)": [2.47], "H7–Si(s)": [1.69], "H7–Ti(s)": [1.84]}, "own_bonds_Å": {"C1–H2": 1.1, "C1–H3": 1.1, "C1–C4": 1.52, "C4–H5": 1.1, "C4–H6": 1.1}, "bader_charge_e": -1.31, "bader_charges_e": {"C1": -0.65, "H2": 0.02, "H3": 0.02, "C4": -0.26, "H5": 0.01, "H6": 0.01, "H7": -0.44}, "work_function_eV": {"clean": 4.68, "with_it": 4.51}, "d_band_centre_of_the_bonded_atoms_when_clean_eV": 1.13, "largest_move_of_a_slab_atom_Å": 0.5, "wavenumbers_cm-1": "366i 127 149 310 358 529 609 650 882 899 969 1022 1077 1178 1368 1380 1451 2926 2950 2975 3013", "structure_Å": "C1 0.00 0.00 1.91; H2 0.83 -0.69 2.14; H3 -0.75 -0.05 2.72; C4 0.49 1.39 1.57; H5 1.32 1.78 2.19; H6 -0.32 2.13 1.56; H7 1.91 0.95 0.49; Si(s) -0.63 -0.41 0.17; Ti(s) 0.86 1.64 -0.87; Si(s) 2.82 0.14 -0.67"}}, "run_times": ["a search for a fragment's poses with the learned potential PET-MAD (79 atoms): 116 s on 16 vCPUs (AMD EPYC).", "a search for a step's saddles with the learned potential PET-MAD (79 atoms): 1,481 s on 16 vCPUs (AMD EPYC).", "rev-vdW-DF2 search for a saddle and its ends in our DFT code, with the learned potential PET-MAD choosing the steps, 2 runs (79 atoms): 393 to 902 s each on 16 vCPUs (AMD EPYC).", "rev-vdW-DF2 relaxation of a slab in our DFT code (72 atoms): 25 s on 16 vCPUs (AMD EPYC).", "rev-vdW-DF2 single point on a slab in our DFT code, with a search for lower electronic states, 3 runs (72 to 79 atoms): 14 to 293 s each on 16 vCPUs (AMD EPYC).", "r²SCAN+rVV10 single point on a slab in our DFT code, with a search for lower electronic states, 2 runs (72 to 79 atoms): 85 to 142 s each on 16 vCPUs (AMD EPYC).", "optB88-vdW single point on a slab in our DFT code, with a search for lower electronic states, 2 runs (72 to 79 atoms): 27 to 69 s each on 16 vCPUs (AMD EPYC).", "RPBE single point on a slab in our DFT code, with a search for lower electronic states, 2 runs (72 to 79 atoms): 19 to 48 s each on 16 vCPUs (AMD EPYC).", "searches for saddles and their ends with a learned potential, and not DFT (79 atoms): 32 s on one shared H100.", "rev-vdW-DF2 force constants of an adsorbate by finite differences in our DFT code, 2 runs (79 atoms): 186 to 403 s each on 16 vCPUs (AMD EPYC)."]}